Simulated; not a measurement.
{"formula": "PtGaGe", "space_group": "F-43m", "property": "relaxed structure and formation energy", "method": {"name": "r²SCAN", "program": "our DFT code", "known_error": "On alloys and other crystals with few anions or none in our tests, it missed measured formation enthalpies by 0.05 eV per atom and volumes by 1.5% on average. Its competing phases and elements may have used one too. Put on one zero, their energies agreed within 0.13 meV per atom in nine of ten, but about one magnetic run in fifty ended in another state."}, "notes": ["A learned potential took the relaxation's first steps, and DFT finished it. No distortion of lower symmetry was looked for, except any that an order of spins or orbitals brings, so the crystal may be unstable against one.", "The values with spin–orbit coupling rest on a further run, with no atom moved. All the others leave it out. In our tests on six compounds, our DFT code and VASP differed by 0.01 eV per atom on average in the coupling's effect on the formation energy.", "The hull is built from a list of measured and predicted phases of these elements, in the same method. Most of those were relaxed by a learned potential and then loosely by DFT, which in a few left the potential's cell as it was.", "In our tests the cohesive energies of 22 transition metals missed by 0.4 eV per atom on average, and a compound carries its elements' errors in proportion.", "The states at the Fermi level are averaged over about 0.1 eV.", "The formation energy is relative to fcc Pt, α-Ga and diamond Ge.", "Our list of phases has no other structure of this formula, so none was compared."], "structure": {"cell": {"a": 5.967}, "sites": [["Pt", "4a", 0, 0, 0], ["Ga", "4c", 0.25, 0.25, 0.25], ["Ge", "4d", 0.75, 0.75, 0.75]], "relaxed_in": "r²SCAN", "before_relaxation": {"source": "a calculated one from the Open Quantum Materials Database", "space_group": "F-43m", "cell": {"a": 6.033}, "sites": [["Pt", "4a", 0, 0, 0], ["Ga", "4c", 0.25, 0.25, 0.25], ["Ge", "4d", 0.75, 0.75, 0.75]]}}, "values": {"formation_energy_eV_per_atom": -0.486, "energy_above_hull_meV_per_atom": 0, "cohesive_energy_eV_per_atom": 4.62, "band_gap_eV": 0.0, "states_at_fermi_level_per_eV_per_atom": 0.31, "unenhanced_sommerfeld_coefficient_mJ_per_K2_per_mol_of_atoms": 0.74, "density_g_per_cm3": 10.55, "volume_Å3_per_atom": 17.71, "magnetic_order": "none", "formation_energy_with_spin_orbit_eV_per_atom": -0.476, "band_gap_with_spin_orbit_eV": 0.0, "states_at_fermi_level_with_spin_orbit_per_eV_per_atom": 0.3, "dimensions_of_bonding": 3, "is_polar": false, "nearest_neighbours_Å": {"Pt–Ga": 2.58, "Pt–Ge": 2.58}, "neighbours": {"Pt": "4 Ga at 2.58 Å and 4 Ge at 2.58 Å", "Ga": "4 Pt at 2.58 Å and 6 Ge at 2.98 Å", "Ge": "4 Pt at 2.58 Å and 6 Ga at 2.98 Å"}, "lowest_mixture_of_other_formulas": [{"formula": "PtGa2", "space_group": "Fm-3m", "share_of_atoms": 0.5, "formation_energy_eV_per_atom": -0.63, "structure_is_from": "the Materials Project"}, {"formula": "Pt2Ge3", "space_group": "Pnma", "share_of_atoms": 0.417, "formation_energy_eV_per_atom": -0.408, "structure_is_from": "the Materials Project"}, {"formula": "Ge", "share_of_atoms": 0.083}], "energy_above_that_mixture_meV_per_atom": -1}, "notes_on_the_results": {"notes": ["The relaxed crystal is itself among the listed phases, one from OQMD.", "No lower state came from starting with parallel spins."]}, "run_times": {"relaxation_and_ground_state": ["The learned potential PET-MAD, first guess at the structure, which DFT may not use (3 atoms): 20 s on 4 vCPUs (Intel Xeon).", "Our DFT code, r²SCAN single point, 4 runs (3 atoms): from 4 s to 6 s (both of those: 9×9×9 k-mesh, spin-polarised, light settings) on 4 vCPUs, summing to 20 s.", "Our DFT code, r²SCAN relaxation, 2 runs (3 atoms, 4 steps): 8 s (16×16×16 k-mesh) and 13 s (9×9×9 k-mesh) on 4 vCPUs (AMD EPYC).", "Our DFT code, r²SCAN single point with band energies (3 atoms, 1,024 k-points, bands at 145 k-points): 7 s on 4 vCPUs (Intel Xeon 6975P-C).", "Our DFT code, r²SCAN single point with density of states (3 atoms, 14×14×14 k-mesh): 8 s on 4 vCPUs (Intel Xeon Platinum 8375C).", "Our DFT code, r²SCAN+SOC single point with density of states (3 atoms, 14×14×14 k-mesh): 10 s on 16 vCPUs (Intel Xeon).", "Together these used 7.7 vCPU-minutes."]}}